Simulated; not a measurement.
{"material": "amorphous Si₀.₉Y₀.₁O₁.₆₇N₀.₁₉ on GaN", "family": "amorphous insulators on GaN and silicon carbide", "design": {"channel": "GaN", "host": "Si", "guest": "Y", "share": 0.1, "nitrogen": 0.1}, "what": "one periodic stack of amorphous Si₀.₉Y₀.₁O₁.₆₇N₀.₁₉ and GaN(0001), with two interfaces", "formula": "Ga120Y4H18N128O79Si38", "method": "Quenched from the melt with the learned potential PET-MAD, and partly relaxed in r²SCAN with the channel's inner planes held. The barriers use this stack's line-up, HSE06 edges for the channel, and dielectric-dependent PBE0 edges for the vibrating glass. The channel is two mirrored halves, whose backs are capped with hydrogen and face each other across a gap.", "check_against_measurements": {"summary": "Barriers for holes were compared with 18 photoemission values from three groups, mostly of simple oxides on GaN. A change of insulator within one group's values was 0.63 eV off, against 1.03 eV for predicting no change, but among the metal oxides alone it was hardly better than predicting no change. Barriers for electrons failed the same check (1.6 eV off, no better than no change), and oxynitrides, the interface's own dipole and the other properties are unchecked.", "properties": {"barrier for holes": {"bar": "missed, with an error in a change of 0.63 eV, where 0.5 was allowed and predicting no change gives 1.03", "least_change_taken_as_resolved": "0.65 eV"}}, "failed": {"barrier for electrons": "an error in a change of 1.63 eV, against a bar of 0.50 and 1.60 for predicting no change"}}, "known_limit": "Against 12 measured cases on GaN and SiC, ten of this method's conduction edges were within about 0.8 eV, as often high as low. MgO's was about 3 eV too low, and that of an oxide of Al and Ti 1.5 eV too high. So a change in the barrier for electrons between insulators was no better than predicting none.", "caveats": ["By our own rule, a cell is partly crystallised if its cations' strongest Bragg peak is over half a perfect crystal's. Glassy ones have 0.15 to 0.4 of it, and some lie between.", "The hybrid's gaps of these glasses can miss those of real films by about 2 eV either way. Silica's is 9.9 eV against a measured 8.9 (Afanas'ev and Stesmans, 2000), and MgO's barriers on GaN are 2.3 eV for holes and 0.1 for electrons, against a measured 1.2 and 2.8 (Supardan and colleagues, 2019)."], "against_photoemission": "This very pair wasn't compared. In the check's SiO₂ on GaN, the barrier for holes is within 0.1 eV of the median of 2 series of measurements (whose values span 1.2 eV). Nitrogen moves the valence edge, and this design may miss by another amount.", "quench_ps": 13.8, "partly_crystallised": false, "strongest_bragg_peak_of_the_cations": 0.249, "barriers_ev": {"electrons": 1.956, "holes": 2.776}, "r2scan_gap_at_one_k_point_ev": 0.042, "largest_force_left_ev_angstrom": 0.128, "structure_from_learned_potential": {"lattice_angstrom": [[9.567, 5.524, 0.0], [-9.567, 5.524, 0.0], [0.0, 0.0, 47.854]], "sites_fractional": [["Ga", 0.0016, 0.5043, 0.5802], ["Ga", 0.1702, 0.8426, 0.5908], ["Ga", 0.0041, 0.004, 0.584], ["Ga", 0.1667, 0.3327, 0.587], ["Ga", 0.3364, 0.6653, 0.5856], ["Ga", 0.334, 0.1721, 0.5837], ["Ga", 0.5057, 0.5046, 0.5858], ["Ga", 0.6632, 0.8446, 0.5878], ["Ga", 0.4936, 0.002, 0.5849], ["Ga", 0.6656, 0.3319, 0.5871], ["Ga", 0.8411, 0.6758, 0.5871], ["Ga", 0.8355, 0.1722, 0.586], ["N", 0.1695, 0.6725, 0.5748], ["N", 0.3286, 0.0013, 0.5724], ["N", 0.1676, 0.1717, 0.5714], ["N", 0.3343, 0.4969, 0.573], ["N", 0.4972, 0.8368, 0.5722], ["N", 0.5061, 0.3389, 0.5714], ["N", 0.6719, 0.6785, 0.5751], ["N", 0.8333, 0.0042, 0.5738], ["N", 0.6666, 0.167, 0.5734], ["N", 0.8321, 0.5019, 0.5741], ["N", 0.006, 0.836, 0.5727], ["N", 0.001, 0.3373, 0.5723], ["Ga", 0.169, 0.67, 0.5321], ["Ga", 0.3318, 0.9994, 0.5319], ["Ga", 0.1671, 0.1677, 0.5313], ["Ga", 0.3333, 0.4986, 0.5321], ["Ga", 0.5003, 0.834, 0.5317], ["Ga", 0.5008, 0.3341, 0.5315], ["Ga", 0.6675, 0.6688, 0.5329], ["Ga", 0.8328, 0.9998, 0.5322], ["Ga", 0.6665, 0.1668, 0.5321], ["Ga", 0.8312, 0.4999, 0.5317], ["Ga", 0.0018, 0.8336, 0.5322], ["Ga", 0.0005, 0.3324, 0.5312], ["N", 0.0, 0.5, 0.5187], ["N", 0.1667, 0.8333, 0.5187], ["N", 0.0, 0.0, 0.5187], ["N", 0.1667, 0.3333, 0.5187], ["N", 0.3333, 0.6667, 0.5187], ["N", 0.3333, 0.1667, 0.5187], ["N", 0.5, 0.5, 0.5187], ["N", 0.6667, 0.8333, 0.5187], ["N", 0.5, 0.0, 0.5187], ["N", 0.6667, 0.3333, 0.5187], ["N", 0.8333, 0.6667, 0.5187], ["N", 0.8333, 0.1667, 0.5187], ["Ga", 0.0, 0.5, 0.4778], ["Ga", 0.1667, 0.8333, 0.4778], ["Ga", 0.0, 0.0, 0.4778], ["Ga", 0.1667, 0.3333, 0.4778], ["Ga", 0.3333, 0.6667, 0.4778], ["Ga", 0.3333, 0.1667, 0.4778], ["Ga", 0.5, 0.5, 0.4778], ["Ga", 0.6667, 0.8333, 0.4778], ["Ga", 0.5, 0.0, 0.4778], ["Ga", 0.6667, 0.3333, 0.4778], ["Ga", 0.8333, 0.6667, 0.4778], ["Ga", 0.8333, 0.1667, 0.4778], ["N", 0.1667, 0.6667, 0.4644], ["N", 0.3333, 1.0, 0.4644], ["N", 0.1667, 0.1667, 0.4644], ["N", 0.3333, 0.5, 0.4644], ["N", 0.5, 0.8333, 0.4644], ["N", 0.5, 0.3333, 0.4644], ["N", 0.6667, 0.6667, 0.4644], ["N", 0.8333, 1.0, 0.4644], ["N", 0.6667, 0.1667, 0.4644], ["N", 0.8333, 0.5, 0.4644], ["N", 0.0, 0.8333, 0.4644], ["N", 1.0, 0.3333, 0.4644], ["Ga", 0.1667, 0.6667, 0.4235], ["Ga", 0.3333, 1.0, 0.4235], ["Ga", 0.1667, 0.1667, 0.4235], ["Ga", 0.3333, 0.5, 0.4235], ["Ga", 0.5, 0.8333, 0.4235], ["Ga", 0.5, 0.3333, 0.4235], ["Ga", 0.6667, 0.6667, 0.4235], ["Ga", 0.8333, 1.0, 0.4235], ["Ga", 0.6667, 0.1667, 0.4235], ["Ga", 0.8333, 0.5, 0.4235], ["Ga", 0.0, 0.8333, 0.4235], ["Ga", 1.0, 0.3333, 0.4235], ["N", 0.0, 0.5, 0.4101], ["N", 0.1667, 0.8333, 0.4101], ["N", 0.0, 0.0, 0.4101], ["N", 0.1667, 0.3333, 0.4101], ["N", 0.3333, 0.6667, 0.4101], ["N", 0.3333, 0.1667, 0.4101], ["N", 0.5, 0.5, 0.4101], ["N", 0.6667, 0.8333, 0.4101], ["N", 0.5, 0.0, 0.4101], ["N", 0.6667, 0.3333, 0.4101], ["N", 0.8333, 0.6667, 0.4101], ["N", 0.8333, 0.1667, 0.4101], ["Ga", 0.0, 0.5, 0.3692], ["Ga", 0.1667, 0.8333, 0.3692], ["Ga", 0.0, 0.0, 0.3692], ["Ga", 0.1667, 0.3333, 0.3692], ["Ga", 0.3333, 0.6667, 0.3692], ["Ga", 0.3333, 0.1667, 0.3692], ["Ga", 0.5, 0.5, 0.3692], ["Ga", 0.6667, 0.8333, 0.3692], ["Ga", 0.5, 0.0, 0.3692], ["Ga", 0.6667, 0.3333, 0.3692], ["Ga", 0.8333, 0.6667, 0.3692], ["Ga", 0.8333, 0.1667, 0.3692], ["N", 0.1667, 0.6667, 0.3559], ["N", 0.3333, 1.0, 0.3559], ["N", 0.1667, 0.1667, 0.3559], ["N", 0.3333, 0.5, 0.3559], ["N", 0.5, 0.8333, 0.3559], ["N", 0.5, 0.3333, 0.3559], ["N", 0.6667, 0.6667, 0.3559], ["N", 0.8333, 1.0, 0.3559], ["N", 0.6667, 0.1667, 0.3559], ["N", 0.8333, 0.5, 0.3559], ["N", 0.0, 0.8333, 0.3559], ["N", 1.0, 0.3333, 0.3559], ["H", 0.3333, 1.0, 0.3345], ["H", 0.1667, 0.1667, 0.3345], ["H", 0.3333, 0.5, 0.3345], ["H", 0.5, 0.8333, 0.3345], ["H", 0.6667, 0.6667, 0.3345], ["H", 0.6667, 0.1667, 0.3345], ["H", 0.8333, 0.5, 0.3345], ["H", 0.0, 0.8333, 0.3345], ["H", 1.0, 0.3333, 0.3345], ["Ga", 0.0037, 0.4982, 0.0], ["Ga", 0.1923, 0.8433, 0.9985], ["Ga", 0.0017, 0.0006, 0.0015], ["Ga", 0.1665, 0.3315, 0.0027], ["Ga", 0.3332, 0.6656, 0.9987], ["Ga", 0.3326, 0.1704, 0.0036], ["Ga", 0.5005, 0.5021, 0.0011], ["Ga", 0.6602, 0.8355, 0.9987], ["Ga", 0.4833, 0.986, 0.0012], ["Ga", 0.6668, 0.3316, 0.0069], ["Ga", 0.8372, 0.6697, 0.9973], ["Ga", 0.8356, 0.1643, 0.0031], ["N", 0.1672, 0.6667, 0.0122], ["N", 0.3352, 0.0091, 0.0166], ["N", 0.1635, 0.1666, 0.0156], ["N", 0.3319, 0.4994, 0.0144], ["N", 0.4964, 0.8281, 0.0145], ["N", 0.5034, 0.3368, 0.0143], ["N", 0.671, 0.6711, 0.0114], ["N", 0.8316, 0.9947, 0.0137], ["N", 0.6609, 0.1588, 0.0115], ["N", 0.8356, 0.5011, 0.0119], ["N", 0.0103, 0.8336, 0.0101], ["N", 0.0002, 0.3331, 0.0152], ["Ga", 0.1678, 0.6674, 0.0537], ["Ga", 0.3328, 0.0002, 0.0559], ["Ga", 0.1657, 0.1667, 0.0557], ["Ga", 0.333, 0.5007, 0.0547], ["Ga", 0.4995, 0.8316, 0.0546], ["Ga", 0.4989, 0.334, 0.0556], ["Ga", 0.6677, 0.6681, 0.0534], ["Ga", 0.8327, 0.998, 0.0546], ["Ga", 0.6652, 0.1637, 0.055], ["Ga", 0.8358, 0.5026, 0.0545], ["Ga", 0.0024, 0.8334, 0.0531], ["Ga", 0.001, 0.334, 0.0554], ["N", 0.0, 0.5, 0.0676], ["N", 0.1667, 0.8333, 0.0676], ["N", 0.0, 0.0, 0.0676], ["N", 0.1667, 0.3333, 0.0676], ["N", 0.3333, 0.6667, 0.0676], ["N", 0.3333, 0.1667, 0.0676], ["N", 0.5, 0.5, 0.0676], ["N", 0.6667, 0.8333, 0.0676], ["N", 0.5, 0.0, 0.0676], ["N", 0.6667, 0.3333, 0.0676], ["N", 0.8333, 0.6667, 0.0676], ["N", 0.8333, 0.1667, 0.0676], ["Ga", 0.0, 0.5, 0.1085], ["Ga", 0.1667, 0.8333, 0.1085], ["Ga", 0.0, 0.0, 0.1085], ["Ga", 0.1667, 0.3333, 0.1085], ["Ga", 0.3333, 0.6667, 0.1085], ["Ga", 0.3333, 0.1667, 0.1085], ["Ga", 0.5, 0.5, 0.1085], ["Ga", 0.6667, 0.8333, 0.1085], ["Ga", 0.5, 0.0, 0.1085], ["Ga", 0.6667, 0.3333, 0.1085], ["Ga", 0.8333, 0.6667, 0.1085], ["Ga", 0.8333, 0.1667, 0.1085], ["N", 0.1667, 0.6667, 0.1219], ["N", 0.3333, 1.0, 0.1219], ["N", 0.1667, 0.1667, 0.1219], ["N", 0.3333, 0.5, 0.1219], ["N", 0.5, 0.8333, 0.1219], ["N", 0.5, 0.3333, 0.1219], ["N", 0.6667, 0.6667, 0.1219], ["N", 0.8333, 1.0, 0.1219], ["N", 0.6667, 0.1667, 0.1219], ["N", 0.8333, 0.5, 0.1219], ["N", 0.0, 0.8333, 0.1219], ["N", 1.0, 0.3333, 0.1219], ["Ga", 0.1667, 0.6667, 0.1628], ["Ga", 0.3333, 1.0, 0.1628], ["Ga", 0.1667, 0.1667, 0.1628], ["Ga", 0.3333, 0.5, 0.1628], ["Ga", 0.5, 0.8333, 0.1628], ["Ga", 0.5, 0.3333, 0.1628], ["Ga", 0.6667, 0.6667, 0.1628], ["Ga", 0.8333, 1.0, 0.1628], ["Ga", 0.6667, 0.1667, 0.1628], ["Ga", 0.8333, 0.5, 0.1628], ["Ga", 0.0, 0.8333, 0.1628], ["Ga", 1.0, 0.3333, 0.1628], ["N", 0.0, 0.5, 0.1762], ["N", 0.1667, 0.8333, 0.1762], ["N", 0.0, 0.0, 0.1762], ["N", 0.1667, 0.3333, 0.1762], ["N", 0.3333, 0.6667, 0.1762], ["N", 0.3333, 0.1667, 0.1762], ["N", 0.5, 0.5, 0.1762], ["N", 0.6667, 0.8333, 0.1762], ["N", 0.5, 0.0, 0.1762], ["N", 0.6667, 0.3333, 0.1762], ["N", 0.8333, 0.6667, 0.1762], ["N", 0.8333, 0.1667, 0.1762], ["Ga", 0.0, 0.5, 0.2171], ["Ga", 0.1667, 0.8333, 0.2171], ["Ga", 0.0, 0.0, 0.2171], ["Ga", 0.1667, 0.3333, 0.2171], ["Ga", 0.3333, 0.6667, 0.2171], ["Ga", 0.3333, 0.1667, 0.2171], ["Ga", 0.5, 0.5, 0.2171], ["Ga", 0.6667, 0.8333, 0.2171], ["Ga", 0.5, 0.0, 0.2171], ["Ga", 0.6667, 0.3333, 0.2171], ["Ga", 0.8333, 0.6667, 0.2171], ["Ga", 0.8333, 0.1667, 0.2171], ["N", 0.1667, 0.6667, 0.2305], ["N", 0.3333, 1.0, 0.2305], ["N", 0.1667, 0.1667, 0.2305], ["N", 0.3333, 0.5, 0.2305], ["N", 0.5, 0.8333, 0.2305], ["N", 0.5, 0.3333, 0.2305], ["N", 0.6667, 0.6667, 0.2305], ["N", 0.8333, 1.0, 0.2305], ["N", 0.6667, 0.1667, 0.2305], ["N", 0.8333, 0.5, 0.2305], ["N", 0.0, 0.8333, 0.2305], ["N", 1.0, 0.3333, 0.2305], ["H", 0.3333, 1.0, 0.2518], ["H", 0.1667, 0.1667, 0.2518], ["H", 0.3333, 0.5, 0.2518], ["H", 0.5, 0.8333, 0.2518], ["H", 0.6667, 0.6667, 0.2518], ["H", 0.6667, 0.1667, 0.2518], ["H", 0.8333, 0.5, 0.2518], ["H", 0.0, 0.8333, 0.2518], ["H", 1.0, 0.3333, 0.2518], ["Si", 0.461, 0.1007, 0.8049], ["O", 0.0989, 0.5155, 0.7647], ["O", 0.4683, 0.0132, 0.6233], ["Si", 0.4865, 0.4646, 0.8451], ["O", 0.5916, 0.2012, 0.7198], ["O", 0.6713, 0.782, 0.716], ["N", 0.9153, 0.0792, 0.834], ["O", 0.8418, 0.1966, 0.6252], ["O", 0.7331, 0.4833, 0.8534], ["Si", 0.7248, 0.4202, 0.8213], ["O", 0.4596, 0.472, 0.9641], ["O", 0.7263, 0.589, 0.6998], ["Si", 0.1256, 0.6616, 0.7766], ["Si", 0.8173, 0.5824, 0.7674], ["Si", 0.438, 0.9234, 0.7571], ["Si", 0.9484, 0.1565, 0.8649], ["O", 0.8668, 0.6152, 0.9034], ["N", 0.9881, 0.6179, 0.6679], ["O", 0.7838, 0.692, 0.7527], ["Si", 0.8354, 0.4996, 0.8801], ["Si", 0.1386, 0.4627, 0.7352], ["O", 0.8378, 0.208, 0.8708], ["Si", 0.9108, 0.1808, 0.7488], ["O", 0.3667, 0.9631, 0.7321], ["O", 0.109, 0.2758, 0.8703], ["O", 0.5024, 0.5169, 0.8774], ["Y", 0.7116, 0.6414, 0.6592], ["O", 0.3758, 0.9558, 0.8248], ["O", 0.0, 0.3718, 0.6647], ["O", 0.828, 0.6599, 0.9587], ["N", 0.3962, 0.0525, 0.6743], ["N", 0.569, 0.2628, 0.8215], ["O", 0.1042, 0.5321, 0.7093], ["Si", 0.1712, 0.1545, 0.9508], ["O", 0.3644, 0.3787, 0.7786], ["O", 0.546, 0.6818, 0.6639], ["O", 0.5332, 0.5202, 0.7373], ["O", 0.494, 0.742, 0.9041], ["O", 0.5723, 0.6069, 0.8275], ["Si", 0.0315, 0.0226, 0.6535], ["O", 0.3483, 0.1789, 0.711], ["N", 0.1656, 0.3192, 0.958], ["O", 0.9495, 0.1087, 0.6614], ["O", 0.6393, 0.8805, 0.9618], ["O", 0.8073, 0.2438, 0.7492], ["O", 0.6618, 0.002, 0.6936], ["O", 0.359, 0.2095, 0.6208], ["Si", 0.3351, 0.2639, 0.8021], ["N", 0.2957, 0.7959, 0.7765], ["Si", 0.0088, 0.101, 0.8038], ["Si", 0.416, 0.5848, 0.8934], ["O", 0.3669, 0.6465, 0.622], ["Si", 0.1775, 0.9491, 0.9117], ["O", 0.4184, 0.8367, 0.6598], ["O", 0.0763, 0.9086, 0.883], ["O", 0.3297, 0.6226, 0.9604], ["O", 0.2844, 0.5568, 0.8728], ["O", 0.6379, 0.3115, 0.6262], ["Si", 0.4325, 0.0924, 0.7106], ["O", 0.0142, 0.0359, 0.9622], ["O", 0.4667, 0.3284, 0.6663], ["O", 0.3484, 0.1325, 0.7901], ["Y", 0.8141, 0.9966, 0.9365], ["Si", 0.7483, 0.3198, 0.7286], ["O", 0.0289, 0.0088, 0.6208], ["O", 0.7654, 0.356, 0.8982], ["Si", 0.8302, 0.9031, 0.8269], ["O", 0.6855, 0.0861, 0.9173], ["O", 0.5535, 0.4922, 0.6232], ["O", 0.8775, 0.1832, 0.9653], ["Si", 0.3202, 0.8004, 0.8121], ["Si", 0.6801, 0.6466, 0.7253], ["Si", 0.0207, 0.5174, 0.8332], ["Si", 0.3387, 0.177, 0.6768], ["O", 0.0157, 0.4647, 0.9624], ["O", 0.9516, 0.2883, 0.9186], ["O", 0.3355, 0.4709, 0.9177], ["O", 0.1795, 0.0972, 0.9199], ["O", 0.0529, 0.2943, 0.7332], ["O", 0.9875, 0.6704, 0.7723], ["Y", 0.6519, 0.0692, 0.6532], ["Si", 0.0054, 0.3243, 0.951], ["O", 0.6276, 0.8756, 0.6262], ["O", 0.8482, 0.8226, 0.9143], ["O", 0.5523, 0.8917, 0.7441], ["O", 0.6781, 0.8548, 0.8138], ["O", 0.8304, 0.0281, 0.7354], ["O", 0.8363, 0.8206, 0.855], ["Si", 0.018, 0.7497, 0.6483], ["O", 0.9704, 0.8605, 0.665], ["O", 0.1232, 0.3115, 0.6241], ["O", 0.4881, 0.6514, 0.7789], ["O", 0.302, 0.162, 0.9664], ["Si", 0.4201, 0.5138, 0.7586], ["O", 0.5252, 0.0472, 0.7806], ["Si", 0.3319, 0.4816, 0.9508], ["O", 0.3184, 0.9448, 0.9103], ["Si", 0.346, 0.9271, 0.6473], ["O", 0.1833, 0.1225, 0.6672], ["O", 0.0709, 0.823, 0.9337], ["O", 0.3525, 0.886, 0.9718], ["Si", 0.6775, 0.9285, 0.721], ["O", 0.9614, 0.1691, 0.78], ["O", 0.8345, 0.3795, 0.7002], ["Si", 0.484, 0.7489, 0.6435], ["Si", 0.2049, 0.4194, 0.8537], ["O", 0.1714, 0.1865, 0.8103], ["O", 0.1375, 0.6679, 0.8148], ["O", 0.8746, 0.4246, 0.8171], ["Si", 0.9893, 0.254, 0.6438], ["O", 0.9403, 0.9282, 0.8013], ["N", 0.1826, 0.8469, 0.6321], ["O", 0.1029, 0.4339, 0.8317], ["O", 0.7612, 0.4441, 0.7486], ["Si", 0.7982, 0.2303, 0.9024], ["Si", 0.9225, 0.8916, 0.8836], ["Si", 0.9841, 0.4865, 0.6841], ["O", 0.9168, 0.0362, 0.889], ["Si", 0.535, 0.7078, 0.81], ["O", 0.737, 0.5308, 0.7977], ["Si", 0.504, 0.3317, 0.6332], ["Si", 0.9034, 0.721, 0.9298], ["N", 0.4691, 0.3166, 0.8282], ["Y", 0.4499, 0.8739, 0.9317], ["O", 0.3245, 0.4132, 0.8357], ["O", 0.4099, 0.7319, 0.823], ["O", 0.8835, 0.6897, 0.625], ["O", 0.3012, 0.5154, 0.7396], ["O", 0.9867, 0.5473, 0.8644]]}, "structure_after_r2scan": {"lattice_angstrom": [[9.567, 5.524, 0.0], [-9.567, 5.524, 0.0], [0.0, 0.0, 47.854]], "sites_fractional": [["Ga", 0.0025, 0.5032, 0.5841], ["Ga", 0.1721, 0.84, 0.5906], ["Ga", 0.0052, 0.0031, 0.5843], ["Ga", 0.1665, 0.3324, 0.5867], ["Ga", 0.3378, 0.6645, 0.5857], ["Ga", 0.3333, 0.1702, 0.5833], ["Ga", 0.5054, 0.503, 0.5855], ["Ga", 0.6649, 0.8435, 0.5875], ["Ga", 0.4953, 0.0015, 0.585], ["Ga", 0.6673, 0.3323, 0.5866], ["Ga", 0.8425, 0.6749, 0.5871], ["Ga", 0.837, 0.1721, 0.5857], ["N", 0.1713, 0.6714, 0.5747], ["N", 0.33, 0.0003, 0.5724], ["N", 0.1678, 0.1708, 0.5714], ["N", 0.3348, 0.496, 0.5728], ["N", 0.4992, 0.8368, 0.5722], ["N", 0.5057, 0.3372, 0.5713], ["N", 0.6727, 0.677, 0.5751], ["N", 0.8348, 0.0034, 0.5737], ["N", 0.6674, 0.1665, 0.5733], ["N", 0.8333, 0.5022, 0.574], ["N", 0.0076, 0.8358, 0.5728], ["N", 0.0017, 0.3368, 0.5723], ["Ga", 0.1681, 0.6688, 0.5326], ["Ga", 0.3318, 0.9989, 0.5319], ["Ga", 0.1669, 0.1678, 0.5313], ["Ga", 0.3332, 0.4986, 0.5321], ["Ga", 0.5001, 0.8338, 0.5318], ["Ga", 0.501, 0.334, 0.5314], ["Ga", 0.6678, 0.6685, 0.5329], ["Ga", 0.8331, 0.0, 0.5323], ["Ga", 0.6666, 0.1667, 0.5321], ["Ga", 0.8324, 0.5001, 0.5322], ["Ga", 0.002, 0.8334, 0.5323], ["Ga", 0.0006, 0.3335, 0.5315], ["N", 0.0, 0.5, 0.5187], ["N", 0.1667, 0.8333, 0.5187], ["N", 0.0, 0.0, 0.5187], ["N", 0.1667, 0.3333, 0.5187], ["N", 0.3333, 0.6667, 0.5187], ["N", 0.3333, 0.1667, 0.5187], ["N", 0.5, 0.5, 0.5187], ["N", 0.6667, 0.8333, 0.5187], ["N", 0.5, 0.0, 0.5187], ["N", 0.6667, 0.3333, 0.5187], ["N", 0.8333, 0.6667, 0.5187], ["N", 0.8333, 0.1667, 0.5187], ["Ga", 0.0, 0.5, 0.4778], ["Ga", 0.1667, 0.8333, 0.4778], ["Ga", 0.0, 0.0, 0.4778], ["Ga", 0.1667, 0.3333, 0.4778], ["Ga", 0.3333, 0.6667, 0.4778], ["Ga", 0.3333, 0.1667, 0.4778], ["Ga", 0.5, 0.5, 0.4778], ["Ga", 0.6667, 0.8333, 0.4778], ["Ga", 0.5, 0.0, 0.4778], ["Ga", 0.6667, 0.3333, 0.4778], ["Ga", 0.8333, 0.6667, 0.4778], ["Ga", 0.8333, 0.1667, 0.4778], ["N", 0.1667, 0.6667, 0.4644], ["N", 0.3333, 1.0, 0.4644], ["N", 0.1667, 0.1667, 0.4644], ["N", 0.3333, 0.5, 0.4644], ["N", 0.5, 0.8333, 0.4644], ["N", 0.5, 0.3333, 0.4644], ["N", 0.6667, 0.6667, 0.4644], ["N", 0.8333, 1.0, 0.4644], ["N", 0.6667, 0.1667, 0.4644], ["N", 0.8333, 0.5, 0.4644], ["N", 0.0, 0.8333, 0.4644], ["N", 1.0, 0.3333, 0.4644], ["Ga", 0.1667, 0.6667, 0.4235], ["Ga", 0.3333, 1.0, 0.4235], ["Ga", 0.1667, 0.1667, 0.4235], ["Ga", 0.3333, 0.5, 0.4235], ["Ga", 0.5, 0.8333, 0.4235], ["Ga", 0.5, 0.3333, 0.4235], ["Ga", 0.6667, 0.6667, 0.4235], ["Ga", 0.8333, 1.0, 0.4235], ["Ga", 0.6667, 0.1667, 0.4235], ["Ga", 0.8333, 0.5, 0.4235], ["Ga", 0.0, 0.8333, 0.4235], ["Ga", 1.0, 0.3333, 0.4235], ["N", 0.0, 0.5, 0.4101], ["N", 0.1667, 0.8333, 0.4101], ["N", 0.0, 0.0, 0.4101], ["N", 0.1667, 0.3333, 0.4101], ["N", 0.3333, 0.6667, 0.4101], ["N", 0.3333, 0.1667, 0.4101], ["N", 0.5, 0.5, 0.4101], ["N", 0.6667, 0.8333, 0.4101], ["N", 0.5, 0.0, 0.4101], ["N", 0.6667, 0.3333, 0.4101], ["N", 0.8333, 0.6667, 0.4101], ["N", 0.8333, 0.1667, 0.4101], ["Ga", 0.0, 0.5, 0.3692], ["Ga", 0.1667, 0.8333, 0.3692], ["Ga", 0.0, 0.0, 0.3692], ["Ga", 0.1667, 0.3333, 0.3692], ["Ga", 0.3333, 0.6667, 0.3692], ["Ga", 0.3333, 0.1667, 0.3692], ["Ga", 0.5, 0.5, 0.3692], ["Ga", 0.6667, 0.8333, 0.3692], ["Ga", 0.5, 0.0, 0.3692], ["Ga", 0.6667, 0.3333, 0.3692], ["Ga", 0.8333, 0.6667, 0.3692], ["Ga", 0.8333, 0.1667, 0.3692], ["N", 0.1667, 0.6667, 0.3559], ["N", 0.3333, 1.0, 0.3559], ["N", 0.1667, 0.1667, 0.3559], ["N", 0.3333, 0.5, 0.3559], ["N", 0.5, 0.8333, 0.3559], ["N", 0.5, 0.3333, 0.3559], ["N", 0.6667, 0.6667, 0.3559], ["N", 0.8333, 1.0, 0.3559], ["N", 0.6667, 0.1667, 0.3559], ["N", 0.8333, 0.5, 0.3559], ["N", 0.0, 0.8333, 0.3559], ["N", 1.0, 0.3333, 0.3559], ["H", 0.3333, 1.0, 0.3345], ["H", 0.1667, 0.1667, 0.3345], ["H", 0.3333, 0.5, 0.3345], ["H", 0.5, 0.8333, 0.3345], ["H", 0.6667, 0.6667, 0.3345], ["H", 0.6667, 0.1667, 0.3345], ["H", 0.8333, 0.5, 0.3345], ["H", 0.0, 0.8333, 0.3345], ["H", 1.0, 0.3333, 0.3345], ["Ga", 0.9977, 0.4954, 0.9997], ["Ga", 0.1891, 0.8408, 0.9987], ["Ga", 0.9995, 0.9985, 0.0012], ["Ga", 0.1637, 0.3292, 0.0027], ["Ga", 0.3311, 0.6638, 0.9984], ["Ga", 0.3335, 0.17, 0.0032], ["Ga", 0.498, 0.4963, 0.0006], ["Ga", 0.6576, 0.8332, 0.9988], ["Ga", 0.4838, 0.9874, 0.0008], ["Ga", 0.661, 0.3277, 0.9943], ["Ga", 0.8336, 0.6642, 0.9976], ["Ga", 0.8301, 0.1627, 0.0027], ["N", 0.1651, 0.664, 0.012], ["N", 0.3326, 0.006, 0.0163], ["N", 0.1615, 0.1645, 0.0152], ["N", 0.3294, 0.4975, 0.014], ["N", 0.4936, 0.826, 0.0142], ["N", 0.5015, 0.3346, 0.014], ["N", 0.6674, 0.6686, 0.0113], ["N", 0.83, 0.9934, 0.0133], ["N", 0.6589, 0.1565, 0.012], ["N", 0.8328, 0.4989, 0.0117], ["N", 0.0072, 0.832, 0.0101], ["N", 0.9981, 0.3308, 0.0148], ["Ga", 0.1667, 0.6662, 0.0535], ["Ga", 0.3332, 0.0005, 0.0557], ["Ga", 0.1662, 0.1666, 0.0554], ["Ga", 0.3332, 0.5004, 0.0544], ["Ga", 0.4993, 0.8321, 0.0544], ["Ga", 0.5014, 0.3339, 0.0543], ["Ga", 0.6671, 0.6674, 0.0532], ["Ga", 0.8323, 0.9985, 0.0543], ["Ga", 0.6645, 0.1657, 0.0535], ["Ga", 0.8327, 0.4994, 0.053], ["Ga", 0.0014, 0.8322, 0.053], ["Ga", 0.0001, 0.3337, 0.0551], ["N", 0.0, 0.5, 0.0676], ["N", 0.1667, 0.8333, 0.0676], ["N", 0.0, 0.0, 0.0676], ["N", 0.1667, 0.3333, 0.0676], ["N", 0.3333, 0.6667, 0.0676], ["N", 0.3333, 0.1667, 0.0676], ["N", 0.5, 0.5, 0.0676], ["N", 0.6667, 0.8333, 0.0676], ["N", 0.5, 0.0, 0.0676], ["N", 0.6667, 0.3333, 0.0676], ["N", 0.8333, 0.6667, 0.0676], ["N", 0.8333, 0.1667, 0.0676], ["Ga", 0.0, 0.5, 0.1085], ["Ga", 0.1667, 0.8333, 0.1085], ["Ga", 0.0, 0.0, 0.1085], ["Ga", 0.1667, 0.3333, 0.1085], ["Ga", 0.3333, 0.6667, 0.1085], ["Ga", 0.3333, 0.1667, 0.1085], ["Ga", 0.5, 0.5, 0.1085], ["Ga", 0.6667, 0.8333, 0.1085], ["Ga", 0.5, 0.0, 0.1085], ["Ga", 0.6667, 0.3333, 0.1085], ["Ga", 0.8333, 0.6667, 0.1085], ["Ga", 0.8333, 0.1667, 0.1085], ["N", 0.1667, 0.6667, 0.1219], ["N", 0.3333, 1.0, 0.1219], ["N", 0.1667, 0.1667, 0.1219], ["N", 0.3333, 0.5, 0.1219], ["N", 0.5, 0.8333, 0.1219], ["N", 0.5, 0.3333, 0.1219], ["N", 0.6667, 0.6667, 0.1219], ["N", 0.8333, 1.0, 0.1219], ["N", 0.6667, 0.1667, 0.1219], ["N", 0.8333, 0.5, 0.1219], ["N", 0.0, 0.8333, 0.1219], ["N", 1.0, 0.3333, 0.1219], ["Ga", 0.1667, 0.6667, 0.1628], ["Ga", 0.3333, 1.0, 0.1628], ["Ga", 0.1667, 0.1667, 0.1628], ["Ga", 0.3333, 0.5, 0.1628], ["Ga", 0.5, 0.8333, 0.1628], ["Ga", 0.5, 0.3333, 0.1628], ["Ga", 0.6667, 0.6667, 0.1628], ["Ga", 0.8333, 1.0, 0.1628], ["Ga", 0.6667, 0.1667, 0.1628], ["Ga", 0.8333, 0.5, 0.1628], ["Ga", 0.0, 0.8333, 0.1628], ["Ga", 1.0, 0.3333, 0.1628], ["N", 0.0, 0.5, 0.1762], ["N", 0.1667, 0.8333, 0.1762], ["N", 0.0, 0.0, 0.1762], ["N", 0.1667, 0.3333, 0.1762], ["N", 0.3333, 0.6667, 0.1762], ["N", 0.3333, 0.1667, 0.1762], ["N", 0.5, 0.5, 0.1762], ["N", 0.6667, 0.8333, 0.1762], ["N", 0.5, 0.0, 0.1762], ["N", 0.6667, 0.3333, 0.1762], ["N", 0.8333, 0.6667, 0.1762], ["N", 0.8333, 0.1667, 0.1762], ["Ga", 0.0, 0.5, 0.2171], ["Ga", 0.1667, 0.8333, 0.2171], ["Ga", 0.0, 0.0, 0.2171], ["Ga", 0.1667, 0.3333, 0.2171], ["Ga", 0.3333, 0.6667, 0.2171], ["Ga", 0.3333, 0.1667, 0.2171], ["Ga", 0.5, 0.5, 0.2171], ["Ga", 0.6667, 0.8333, 0.2171], ["Ga", 0.5, 0.0, 0.2171], ["Ga", 0.6667, 0.3333, 0.2171], ["Ga", 0.8333, 0.6667, 0.2171], ["Ga", 0.8333, 0.1667, 0.2171], ["N", 0.1667, 0.6667, 0.2305], ["N", 0.3333, 1.0, 0.2305], ["N", 0.1667, 0.1667, 0.2305], ["N", 0.3333, 0.5, 0.2305], ["N", 0.5, 0.8333, 0.2305], ["N", 0.5, 0.3333, 0.2305], ["N", 0.6667, 0.6667, 0.2305], ["N", 0.8333, 1.0, 0.2305], ["N", 0.6667, 0.1667, 0.2305], ["N", 0.8333, 0.5, 0.2305], ["N", 0.0, 0.8333, 0.2305], ["N", 1.0, 0.3333, 0.2305], ["H", 0.3333, 1.0, 0.2518], ["H", 0.1667, 0.1667, 0.2518], ["H", 0.3333, 0.5, 0.2518], ["H", 0.5, 0.8333, 0.2518], ["H", 0.6667, 0.6667, 0.2518], ["H", 0.6667, 0.1667, 0.2518], ["H", 0.8333, 0.5, 0.2518], ["H", 0.0, 0.8333, 0.2518], ["H", 1.0, 0.3333, 0.2518], ["Si", 0.4697, 0.106, 0.8038], ["O", 0.1095, 0.5197, 0.763], ["O", 0.4726, 0.0107, 0.6235], ["Si", 0.4823, 0.4592, 0.8447], ["O", 0.5998, 0.2039, 0.7201], ["O", 0.6747, 0.7789, 0.7161], ["N", 0.9175, 0.0751, 0.8321], ["O", 0.8444, 0.1937, 0.625], ["O", 0.7369, 0.487, 0.8529], ["Si", 0.7319, 0.4276, 0.8208], ["O", 0.4541, 0.4703, 0.9635], ["O", 0.7223, 0.5785, 0.7007], ["Si", 0.135, 0.663, 0.7763], ["Si", 0.827, 0.5862, 0.7676], ["Si", 0.4483, 0.9243, 0.7575], ["Si", 0.9463, 0.1503, 0.8634], ["O", 0.8647, 0.6076, 0.9037], ["N", 0.9806, 0.6132, 0.6673], ["O", 0.7987, 0.696, 0.7515], ["Si", 0.8353, 0.4961, 0.8798], ["Si", 0.147, 0.4664, 0.7333], ["O", 0.8367, 0.2025, 0.8694], ["Si", 0.9209, 0.181, 0.7479], ["O", 0.3773, 0.9635, 0.7323], ["O", 0.1066, 0.2699, 0.8689], ["O", 0.4955, 0.5056, 0.8771], ["Y", 0.7094, 0.6156, 0.6591], ["O", 0.3773, 0.9629, 0.824], ["O", 0.9984, 0.37, 0.6644], ["O", 0.8232, 0.6638, 0.9585], ["N", 0.3984, 0.0477, 0.6748], ["N", 0.5761, 0.2695, 0.82], ["O", 0.1162, 0.5388, 0.7073], ["Si", 0.1658, 0.1495, 0.9504], ["O", 0.3503, 0.3715, 0.7774], ["O", 0.5625, 0.6837, 0.6629], ["O", 0.5435, 0.5233, 0.7405], ["O", 0.4911, 0.7355, 0.9034], ["O", 0.5678, 0.6051, 0.8282], ["Si", 0.0386, 0.0247, 0.6538], ["O", 0.3564, 0.1788, 0.7113], ["N", 0.1604, 0.315, 0.9574], ["O", 0.9545, 0.1093, 0.6613], ["O", 0.6348, 0.8742, 0.9614], ["O", 0.8135, 0.2397, 0.7499], ["O", 0.6645, 0.9991, 0.6939], ["O", 0.3576, 0.2015, 0.6206], ["Si", 0.3374, 0.2612, 0.8009], ["N", 0.3044, 0.7982, 0.7768], ["Si", 0.0147, 0.0938, 0.8027], ["Si", 0.4122, 0.5783, 0.893], ["O", 0.3785, 0.6453, 0.6215], ["Si", 0.1729, 0.9442, 0.9113], ["O", 0.4258, 0.8336, 0.6595], ["O", 0.0737, 0.9037, 0.8822], ["O", 0.3241, 0.6199, 0.9598], ["O", 0.2834, 0.5514, 0.8715], ["O", 0.6395, 0.3103, 0.6257], ["Si", 0.4413, 0.0927, 0.7109], ["O", 0.0088, 0.031, 0.9616], ["O", 0.4721, 0.3234, 0.6658], ["O", 0.3632, 0.14, 0.7872], ["Y", 0.808, 0.9897, 0.9363], ["Si", 0.7562, 0.3198, 0.73], ["O", 0.0345, 0.0097, 0.621], ["O", 0.7612, 0.3482, 0.8961], ["Si", 0.8314, 0.8984, 0.8255], ["O", 0.6847, 0.0794, 0.9156], ["O", 0.5488, 0.4846, 0.6228], ["O", 0.873, 0.1783, 0.9645], ["Si", 0.3254, 0.8064, 0.8125], ["Si", 0.6851, 0.6453, 0.7259], ["Si", 0.0244, 0.5178, 0.833], ["Si", 0.3436, 0.174, 0.6772], ["O", 0.0126, 0.461, 0.9619], ["O", 0.9488, 0.2863, 0.9178], ["O", 0.3276, 0.466, 0.9171], ["O", 0.1745, 0.0923, 0.9193], ["O", 0.0568, 0.2981, 0.731], ["O", 0.9973, 0.672, 0.7721], ["Y", 0.6578, 0.0636, 0.6529], ["Si", 0.0004, 0.3201, 0.9505], ["O", 0.6337, 0.8782, 0.6258], ["O", 0.8427, 0.8152, 0.9127], ["O", 0.5624, 0.8915, 0.7448], ["O", 0.6804, 0.8501, 0.8119], ["O", 0.8401, 0.0286, 0.7341], ["O", 0.8357, 0.816, 0.8536], ["Si", 0.0212, 0.7512, 0.6483], ["O", 0.9841, 0.8653, 0.6656], ["O", 0.1261, 0.3126, 0.624], ["O", 0.4744, 0.6447, 0.7801], ["O", 0.2943, 0.1548, 0.9661], ["Si", 0.4186, 0.5119, 0.7587], ["O", 0.5358, 0.0478, 0.7809], ["Si", 0.3258, 0.4781, 0.9504], ["O", 0.3128, 0.9382, 0.9097], ["Si", 0.3505, 0.9227, 0.6475], ["O", 0.1903, 0.1284, 0.6673], ["O", 0.0656, 0.8185, 0.933], ["O", 0.3516, 0.8855, 0.9714], ["Si", 0.6844, 0.9269, 0.7211], ["O", 0.9807, 0.1689, 0.7779], ["O", 0.8451, 0.3832, 0.702], ["Si", 0.494, 0.7476, 0.6432], ["Si", 0.203, 0.4136, 0.8527], ["O", 0.176, 0.1693, 0.8103], ["O", 0.1441, 0.669, 0.8147], ["O", 0.8803, 0.4299, 0.816], ["Si", 0.9924, 0.2539, 0.6436], ["O", 0.9409, 0.921, 0.8], ["N", 0.187, 0.843, 0.6321], ["O", 0.1028, 0.431, 0.8306], ["O", 0.768, 0.4416, 0.7506], ["Si", 0.7965, 0.2245, 0.9012], ["Si", 0.92, 0.8864, 0.8826], ["Si", 0.9872, 0.4873, 0.6839], ["O", 0.9133, 0.0302, 0.8874], ["Si", 0.533, 0.7067, 0.8104], ["O", 0.746, 0.5425, 0.7979], ["Si", 0.5022, 0.3246, 0.6324], ["Si", 0.898, 0.7167, 0.9294], ["N", 0.4733, 0.3185, 0.8264], ["Y", 0.4426, 0.8656, 0.932], ["O", 0.3205, 0.4044, 0.8344], ["O", 0.4168, 0.7417, 0.8242], ["O", 0.8847, 0.6945, 0.6251], ["O", 0.3096, 0.516, 0.7369], ["O", 0.988, 0.5447, 0.8641]]}, "definitions": "The barrier for holes is the channel's valence edge less the insulator's, and that for electrons is the insulator's conduction edge less the channel's. By our own rule, the glass's valence edge passes over one filled level for every 20 anions, which in oxides usually puts it 0.2 to 0.7 eV under the highest, and with nitrogen can put it further. Its conduction edge passes over up to as many empty levels that are spread over fewer than ten atoms.", "run_times": ["r²SCAN and HSE06 on the channel's crystal (4 atoms): 11 s on 16 vCPUs (Intel Xeon).", "melt, quench and vibrations of the glass with PET-MAD, 6 runs (114 atoms): 2,465 to 4,131 s each on 4 vCPUs (AMD EPYC).", "r²SCAN relaxation of the glass in the DFT code, 6 runs (114 atoms): 252 to 622 s each on 16 vCPUs (Intel Xeon).", "levels of the glass in the DFT code, once with HSE06 and twice with dielectric-dependent PBE0, 6 runs (114 atoms): 255 to 846 s each on 16 vCPUs (Intel Xeon).", "melt and quench of the insulator on the channel with PET-MAD, 10 runs (297 atoms): 1,230 to 1,761 s each on 16 vCPUs (AMD EPYC).", "r²SCAN relaxation of the stack in the DFT code, 10 runs (387 atoms): 544 to 1,233 s each on 16 vCPUs (Intel Xeon)."]}